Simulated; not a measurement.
{"formula": "MgMnVO4", "space_group": "C222_1", "property": "Bader charges", "method": {"name": "r²SCAN+U (U = 1.7 eV on Mn and 1 eV on V), with Bader's analysis of the density", "program": "our DFT code", "known_error": "In our tests on over 100 crystals, our DFT code's and VASP's mean charges of an element differed by 0.01 e in the median, and by about 0.3 e at most, in perchlorates, where our DFT code's match a calculation with all the electrons."}, "notes": ["Sites are numbered by element in the order of the structure's list, and are given only where an element's atoms differ by 0.05 e or more.", "A Bader charge is not an oxidation state: in a salt it's usually smaller, and in an alloy it also counts how the atoms share the space.", "Our own script averages the atoms' charges, and gives any maximum of the density on a bond between two like atoms of a non-metal or metalloid to those atoms.", "The remaining notes are on the crystal's structure and ground state.", "In our tests on oxides, the gap in r²SCAN with a U missed measured ones by 0.5 eV on average, and was about as often too wide as too narrow.", "r²SCAN+U can choose the wrong magnetic order, or give one to a crystal that really has none.", "With a U, an order of the d orbitals can distort a crystal far more than it really does."], "structure": {"cell": {"a": 8.303, "b": 8.592, "c": 8.548}, "sites": [["Mg", "8c", 0.1277, 0.1273, 0.1281], ["Mn", "4a", 0.7525, 0, 0], ["Mn", "4b", 0, 0.7533, 0.25], ["V", "8c", 0.1245, 0.3726, 0.3785], ["O", "8c", 0.1061, 0.3699, 0.1411], ["O", "8c", 0.1174, 0.1482, 0.3682], ["O", "8c", 0.1233, 0.3898, 0.6045], ["O", "8c", 0.1542, 0.1127, 0.8782]], "relaxed_in": "r²SCAN+U (U = 1.7 eV on Mn and 1 eV on V)", "starting_structure": "a guess, made by putting other elements into another crystal's structure, and relaxing or resizing it with learned potentials"}, "values": {"mean_charges_e": {"Mg": 1.76, "Mn": 1.53, "V": 2.2, "O": -1.37}, "charges_of_unlike_sites_e": {"O1": -1.34, "O2": -1.43, "O3": -1.34, "O4": -1.37}, "mean_basin_volumes_Å3": {"Mg": 4.6, "Mn": 11.7, "V": 6.9, "O": 13.3}}, "ground_state": {"method": "r²SCAN+U", "program": "our DFT code", "energy_above_hull_meV_per_atom": 0, "magnetic_order": "antiferromagnetic"}, "notes_on_the_results": {"notes": ["The remaining notes are on the crystal's structure and ground state.", "The crystal's relaxation began in space group P4_122 with 28 atoms in the primitive cell, and didn't keep that symmetry."]}, "run_times": {"this_property": ["Our DFT code, r²SCAN+U single point with Bader charges (56 atoms, 96 k-points, spin-polarised): 8.3 min on 16 vCPUs (AMD EPYC)."]}}